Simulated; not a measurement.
{"formula": "Y4Bi2PTe", "space_group": "P2/m", "property": "Bader charges", "method": {"name": "r²SCAN+rVV10, with Bader's analysis of the density", "program": "our DFT code", "known_error": "In our tests on over 100 crystals, our DFT code's and VASP's mean charges of an element differed by 0.01 e in the median, and by about 0.3 e at most, in perchlorates, where our DFT code's match a calculation with all the electrons."}, "notes": ["Sites are numbered by element in the order of the structure's list, and are given only where an element's atoms differ by 0.05 e or more.", "A Bader charge is not an oxidation state: in a salt it's usually smaller, and in an alloy it also counts how the atoms share the space.", "Our own script averages the atoms' charges, and gives any maximum of the density on a bond between two like atoms of a non-metal or metalloid to those atoms.", "Electrons between the atoms, as in an electride, count as an atom's unless the density has a maximum there.", "The values leave out spin–orbit coupling."], "structure": {"cell": {"a": 7.489, "b": 4.291, "c": 7.47, "beta": 109.29}, "sites": [["Y", "2m", 0.2284, 0, 0.7301], ["Y", "2n", 0.2347, 0.5, 0.2608], ["Bi", "1a", 0, 0, 0], ["Bi", "1e", 0.5, 0.5, 0], ["P", "1f", 0, 0.5, 0.5], ["Te", "1g", 0.5, 0, 0.5]], "relaxed_in": "r²SCAN+rVV10", "starting_structure": "a calculated one from the Alexandria database"}, "values": {"mean_charges_e": {"Y": 1.73, "Bi": -1.7, "P": -2.01, "Te": -1.5}, "charges_of_unlike_sites_e": {"Bi1": -1.74, "Bi2": -1.65}, "mean_basin_volumes_Å3": {"Y": 16.7, "Bi": 42.7, "P": 34.5, "Te": 39.8}}, "ground_state": {"method": "r²SCAN+rVV10", "program": "our DFT code", "energy_above_hull_meV_per_atom": 74, "magnetic_order": "none"}, "run_times": {"this_property": ["Our DFT code, r²SCAN+rVV10 single point with Bader charges (8 atoms, 384 k-points): 16 s on 16 vCPUs (Intel Xeon)."]}}